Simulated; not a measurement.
{"formula": "CrSBr", "space_group": "Pmmn", "property": "infrared spectrum", "method": {"name": "r²SCAN+rVV10, from the harmonic vibrations at Γ and the Born charges, with those charges from Berry phases, and with the electronic permittivity in HSE06", "program": "dft", "known_error": "In our tests of r²SCAN on 200 measured infrared and Raman lines of 41 crystals, half of the frequencies were within 1.6% and nine in ten within 7%, soft ones worst, but no intensity was compared with a measurement; none of those tests was on a magnet."}, "notes": ["In our tests HSE06's electronic permittivity was 5% below the measured one in MnO, and 7 to 25% below PBEsol+U's in four oxides.", "By symmetry, the optical modes are 3Ag + 3B2g + 3B3g, seen in Raman spectra alone; and 2B1u + 2B2u + 2B3u, seen in infrared spectra alone.", "Only a few kinds of bond are examined in naming a mode's motion, so it may also stretch others.", "The lines are at their harmonic, transverse frequencies. Stability away from Γ wasn't calculated. Intensities are areas, averaged over directions and for a mole of the formula as it's written. A relative one has the largest as 100, and is null where symmetry forbids the line. Brackets give the direction of the field that is absorbed. Only the main shares of the kinetic energy are given.", "The remaining notes are on the crystal's structure and ground state.", "Without a U, the gap in r²SCAN+rVV10 of a compound with moments on an open d shell can be several times too narrow.", "r²SCAN+rVV10 can choose the wrong magnetic order, or give one to a crystal that really has none."], "caution": "The crystal's structure or ground state is in some doubt; see the notes after the results.", "values": {"infrared_active_lines": 6, "strongest_line_cm-1": 312, "its_intensity_km_per_mol": 564, "total_intensity_km_per_mol": 882, "highest_polar_longitudinal_frequency_cm-1": 389, "lines": [{"frequency_cm-1": 72, "symmetry": "B3g", "relative_intensity": null, "raman_active": true, "kinetic_energy": "Br 97%"}, {"frequency_cm-1": 90, "symmetry": "B2u (∥ b)", "relative_intensity": 0, "raman_active": false, "kinetic_energy": "Br 51%, Cr 26%, S 23%"}, {"frequency_cm-1": 96, "symmetry": "B2g", "relative_intensity": null, "raman_active": true, "kinetic_energy": "Br 71%, Cr 24%"}, {"frequency_cm-1": 124, "symmetry": "Ag", "relative_intensity": null, "raman_active": true, "kinetic_energy": "Br 74%, Cr 20%"}, {"frequency_cm-1": 173, "symmetry": "B3u (∥ a)", "relative_intensity": 10, "raman_active": false, "kinetic_energy": "Br 51%, S 26%, Cr 23%", "motion": "stretches Cr–Br"}, {"frequency_cm-1": 195, "symmetry": "B2g", "relative_intensity": null, "raman_active": true, "kinetic_energy": "Cr 45%, S 28%, Br 27%", "motion": "stretches Cr–Br"}, {"frequency_cm-1": 197, "symmetry": "B3g", "relative_intensity": null, "raman_active": true, "kinetic_energy": "Cr 89%"}, {"frequency_cm-1": 221, "symmetry": "B1u (∥ c)", "relative_intensity": 3, "raman_active": false, "kinetic_energy": "Br 50%, S 30%, Cr 20%", "motion": "stretches Cr–Br"}, {"frequency_cm-1": 255, "symmetry": "Ag", "relative_intensity": null, "raman_active": true, "kinetic_energy": "S 56%, Cr 23%, Br 21%"}, {"frequency_cm-1": 302, "symmetry": "B2g", "relative_intensity": null, "raman_active": true, "kinetic_energy": "S 68%, Cr 31%", "motion": "stretches Cr–S"}, {"frequency_cm-1": 312, "symmetry": "B3u (∥ a)", "relative_intensity": 36, "raman_active": false, "kinetic_energy": "S 54%, Cr 45%", "motion": "stretches Cr–S"}, {"frequency_cm-1": 312, "symmetry": "B2u (∥ b)", "relative_intensity": 100, "raman_active": false, "kinetic_energy": "S 58%, Cr 42%", "motion": "stretches Cr–S"}, {"frequency_cm-1": 340, "symmetry": "Ag", "relative_intensity": null, "raman_active": true, "kinetic_energy": "Cr 58%, S 38%", "motion": "stretches Cr–S and Cr–Br"}, {"frequency_cm-1": 353, "symmetry": "B1u (∥ c)", "relative_intensity": 7, "raman_active": false, "kinetic_energy": "S 50%, Cr 48%", "motion": "stretches Cr–S"}, {"frequency_cm-1": 362, "symmetry": "B3g", "relative_intensity": null, "raman_active": true, "kinetic_energy": "S 91%", "motion": "stretches Cr–S"}]}, "structure": {"origin_choice": 2, "cell": {"a": 3.527, "b": 4.744, "c": 7.961}, "sites": [["Cr", "2a", 0.25, 0.25, 0.1268], ["S", "2b", 0.25, 0.75, 0.0757], ["Br", "2b", 0.25, 0.75, 0.6498]], "relaxed_in": "r²SCAN+rVV10", "starting_structure": "a calculated one from the Materials Project"}, "ground_state": {"method": "r²SCAN+rVV10", "program": "dft", "energy_above_hull_meV_per_atom": 0, "magnetic_order": "ferromagnetic", "kind_of_order_is_decided_in_this_method": false}, "notes_on_the_results": {"notes": ["The Born charges, as means over directions and each element's atoms, are 2.62 for Cr, −1.67 for S and −0.95 for Br. A line's dipole needn't follow from the mean Born charges, since their principal values run from 1.43 to 3.38 for Cr, from −3.40 to −0.42 for S and from −1.84 to 0.01 for Br.", "The remaining notes are on the crystal's structure and ground state.", "The magnetic order is undecided, since the lowest states are too close to rank with confidence.", "The gap depends on the order: in r²SCAN+rVV10 and on the same k-points, another state, with opposed spins and no net moment, has a gap that is 0.17 eV wider."]}, "run_times": {"this_property": ["r²SCAN+rVV10 finite-difference Γ-point phonons with their ground state (6 atoms, 168 k-points, spin-polarised): 44 s on 16 vCPUs (AMD EPYC).", "r²SCAN+rVV10 single point with Berry-phase polarisation, 7 runs (6 atoms, 440 k-points, spin-polarised): 17 to 27 s each on 4 vCPUs (AMD EPYC), summing to 2.8 min.", "r²SCAN+rVV10 single point with Berry-phase polarisation, 3 runs (6 atoms, 440 k-points, spin-polarised): 13 to 23 s each on 16 vCPUs (AMD EPYC), summing to 54 s.", "HSE06 single point (6 atoms, 60 k-points, spin-polarised): 17 s on 16 vCPUs (AMD EPYC).", "HSE06 DFPT permittivity and Born charges with their ground state (6 atoms, 60 k-points, 864-point k-mesh for the field's response in a reduced basis, 1,344-point k-mesh for the sum of the electric susceptibility, 24-point k-mesh for the exact exchange in that response, spin-polarised): 23 min on 32 vCPUs (AMD EPYC).", "Together these used 13 vCPU-hours."]}}